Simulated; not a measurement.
{"formula": "BaNbSbO6", "space_group": "P-31c", "property": "point defect", "of": {"defect": "Ba vacancy"}, "method": {"name": "r²SCAN supercell at one k-point, searched from several starting structures in PBEsol, corrected for its size, and set against HSE06's band edges", "program": "VASP 6.6.1, with our DFT code for the band edges and the permittivity, and pydefect 0.10.1 for the correction", "known_error": "This sort of defect wasn't checked systematically, but donors' levels deeper than 0.1 eV were 0.4 eV from measured ones on average, and anion vacancies' 0.6 eV, and localised holes were up to 0.8 eV too deep; formation energies were 0.5 eV off for Schottky and Frenkel pairs, nearly all in halides, and a like calculation of neutral oxygen vacancies was 0.8 eV off."}, "notes": ["Charges from +2 to −2 were calculated, in a supercell of 72 atoms whose images lie 10.7 Å apart. There, at one mean-value k-point, away from Γ, VASP relaxed eleven defect structures with PBEsol, and then, with r²SCAN, the best at each charge that the defect held. A relaxation stops, often at its first step in the second functional, once it is predicted to gain under 4 meV more in the first or 8 meV in the second, and that gain is counted. One that runs out of steps may have up to 50 meV left. The size correction (after Kumagai and Oba) uses a static permittivity of 12.2 to 15.5 by axis.", "In such a compound of Nb, HSE06's gap may be too wide as well as too narrow, and the levels' depths err with it. The edges' error also passes into the formation energies of charged states, and of those with a shallow or localised carrier.", "The remaining notes are on the crystal's structure and ground state.", "In a wide-gap oxide of Ti, V, Nb, Ta, Mo or W, the gap in r²SCAN is typically 0 to 15% below the measured edge of absorption, by our tests."], "caution": "Some of these results are doubtful; see the notes after them.", "values": {"host_band_gap_eV": 4.21, "stable_charges": [0, -1, -2], "further_charges_may_be_stable": true, "transition_levels": [{"charges": "0/-1", "above_valence_band_eV": null, "below_conduction_band_eV": null}, {"charges": "-1/-2", "above_valence_band_eV": 1.46, "below_conduction_band_eV": 2.75, "kind": "hole localised at the defect"}], "formation_energy_with_fermi_level_at_valence_band_top_eV": {"0": 5.72, "-1": 5.89, "-2": 7.35}, "formation_energy_with_fermi_level_in_mid_gap_eV": 3.14, "growth_for_these_energies": {"favours_the_defect": "most", "chemical_potentials_from_elements_at_0_K_eV": {"Ba": -6.77}, "in_equilibrium_with": ["the phases into which the crystal would decompose, in its place", "O₂ gas at 1000 K and 1 bar", "solid BaNb₂O₆ from the Materials Project", "solid Nb₂O₅ from the Materials Project"]}, "opposite_growth": {"chemical_potentials_from_elements_at_0_K_eV": {"Ba": -4.61}, "in_equilibrium_with": ["the phases into which the crystal would decompose, in its place", "elemental Sb", "solid BaNb₂O₆ from the Materials Project", "solid BaSb₂O₆ from the Materials Project", "solid Ba₅Nb₄O₁₅ from the Materials Project"], "adds_to_formation_energy_eV": 2.16}, "unpaired_electrons": {"0": 0, "-1": 1, "-2": 0}, "capture_of_a_carrier": {"charge_before": -1, "captures": "electron", "zero_phonon_line_eV": 2.74, "relaxation_energy_eV": 1.49, "mean_phonon_energy_meV": 58, "huang_rhys_factor": 25.8, "classical_barrier_to_nonradiative_capture_eV": 0.27, "emission_peak_if_radiative_eV": 1.26, "emission_width_at_300_K_eV": 0.77}}, "structure": {"cell": {"a": 5.368, "c": 11.401}, "sites": [["Ba", "2b", 0, 0, 0], ["Nb", "2c", "1/3", "2/3", 0.25], ["Sb", "2d", "2/3", "1/3", 0.25], ["O", "12i", 0.0012, 0.393, 0.6523]], "relaxed_in": "r²SCAN", "starting_structure": "a calculated one from the Alexandria database"}, "ground_state": {"method": "r²SCAN", "program": "our DFT code", "energy_above_hull_meV_per_atom": 47, "magnetic_order": "none"}, "notes_on_the_results": {"notes": ["Aligned by the mean electrostatic potential, HSE06's valence-band top lies 0.77 eV below r²SCAN's, and its conduction-band bottom 0.35 eV above r²SCAN's, whose gap is 3.08 eV with the supercell's settings. These values leave out spin–orbit coupling, which hardly changes the ground state's gap. Unless it is said below, a deep level stays put while those edges move, so its depth changes by that edge's shift.", "The level (0/−1) isn't settled, since if the localised hole comes out too deep, it comes out too near the valence band. The crossing (0/−2) doesn't depend on that, and lies 0.81 eV above the valence-band top. At the level (−1/−2) the hole is localised on a pair of O that were 2.53 Å apart. Its energy is taken from the orbital that it empties, in the distorted cell with that orbital filled, since r²SCAN would spread it out, and moves with the valence-band top from r²SCAN to HSE06.", "At a charge of −2, its 6 nearest O (at first 2.73 Å away) move about 0.05 Å outwards. At a charge of 0, its 6 nearest O (at first 2.73 Å away) move by up to 0.6 Å outwards and 0.1 Å inwards, and two O have formed a bond of 1.57 Å. At a charge of −1 the defect has the localised hole. It is shared by two O, which close from 2.53 to 2.23 Å and hold 52% and 38% of its orbital.", "These energies put the crystal 47 meV per atom above its competing phases of other formulas, so it is taken as level with them, which narrows the chemical potentials' range or fixes them.", "At a charge of −1 the defect can capture an electron from the conduction-band bottom, which frees 2.74 eV. The atoms then move, by 4.4 amu^½ Å in mass-weighted distance, and give 1.49 eV to phonons, so the emission peaks at 1.26 eV. Of that relaxation, 0.28 eV is the correction for the cell's size, mostly for the ions' polarisation beyond it. The motion and its forces are only those within the cell. By the forces that set off that motion, the phonons' mean energy is 58 meV, and so the Huang–Rhys factor is 26. That makes the band 0.69 eV wide at half its height in the cold, and 0.77 eV at 300 K. The two states' parabolas cross 0.27 eV up, which is the classical barrier to capture without light. Any error in HSE06's gap passes into these energies. Stiff modes rule the phonons' mean energy, so the Huang–Rhys factor is a lower bound. In our tests in GaN, this method's emission peaks were 0.15 to 0.9 eV too low.", "At a charge of +2 and 0 at least one starting structure didn't settle, or rearranged the whole cell, and is left out. At a charge of 0 or above, the vacancy's holes can bond the anions around it in many ways. So further starting structures brought those anions together, or moved one towards the empty site. The most promising new structures, if any, were also relaxed in r²SCAN, and count where it finds them clearly lower. A still lower one isn't ruled out. At a charge of +1, r²SCAN's own state would be stable. It is left out, since this method can't put a further hole's energy on the same footing as the trapped first one's, so the defect may well turn positive.", "These further numbers aren't settled. A state at a charge of +1 isn't counted, since this method can't put a further, loosely held hole on the same footing as the trapped first one. If it is counted, then by r²SCAN's own states, at +1, 0 and −2, without the trapped one, (+1/−2) lies 0.89 eV above the valence-band top.", "By this method a hole also traps itself in the perfect crystal, by 0.80 eV, so no more than the rest of its depth binds it to the defect.", "These numbers aren't settled, and are only for information. Counted from the valence-band top, the runs put the level (0/−1) at 0.16 eV.", "O₂ is taken as no richer than at 1000 K and 1 bar, and all else is at 0 K. With the Fermi level less than 0.53 eV below the conduction-band bottom its energy is below zero, so it would form until it had pushed the Fermi level back."]}, "run_times": {"this_property": ["Our DFT code, r²SCAN single point (18 atoms, 48 k-points): 11 s on 4 vCPUs (AMD EPYC).", "Our DFT code, HSE06 single point (18 atoms, 32 k-points): 29 s on 16 vCPUs (AMD EPYC).", "Our DFT code, r²SCAN single point with band energies (18 atoms, 75 k-points, bands at 4 k-points): 9 s on 4 vCPUs (AMD EPYC).", "Our DFT code, r²SCAN DFPT Γ-point phonons, permittivity and Born charges with their ground state (18 atoms, 48 k-points, further k-points of its own for the field's response): 33 s on 16 vCPUs (AMD EPYC).", "pydefect, finite-size charge corrections, 12 runs: 2 to 4 s each on 4 vCPUs, summing to 32 s.", "Its runs, timed or not, include those on the perfect crystal, and any on an element, but not those behind its hull of competing phases."]}}